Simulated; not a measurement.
{"guest": "H", "face": "Cu(111)", "about": "H on the face and between the atoms under it. That bears on whether it gathers at the face of a growing film of Cu, or is buried in it.", "coverage": "1 H atom in the cell, or 2.0 on each nm²", "method": "Plane-wave PAW DFT in VASP 6.6.1, with its usual datasets at 450 eV. rev-vdW-DF2 made the structures, from the proposals of the learned potential PET-MAD. RPBE, BEEF-vdW and r²SCAN+rVV10 are single points on those, with all lengths scaled to each one's own lattice. The face is an ideal one, in a small cell with no other defect, and energies are electronic unless they say otherwise. The slab is Cu54, 10.4 Å thick with its lowest 18 atoms held, in a cell of 0.51 nm² by 23.9 Å. Its k-mesh is 3×3 for structures and 7×7 for energies, which are extrapolated from a Gaussian smearing of 0.2 eV, and have a dipole correction. The slab's runs have no spin, and each state was tested for a magnet from one start in rev-vdW-DF2. Against rev-vdW-DF2's, lengths are +2.0% in RPBE, +1.6% in BEEF-vdW, -1.0% in r²SCAN+rVV10. A depth is measured from the surface that a ball of radius 4 Å traces as it rolls over the film's nuclei. An atom is on the face where that is negative, shallow down to 2.15 Å, and deep from there to 4.3 Å.", "search": "PET-MAD relaxed 92 starts of the atom, on the face and under it, and found 10 minima that leave the other atoms on their sites. DFT relaxed the lowest few of each zone. A zone's state is the lowest that ended there. Any structure in which whole planes of the film had slid was set aside, even if lower, since these values are for the unfaulted film. PET-MAD then tried 19 bands between near minima, and 48 pushes of the atom. A top is the highest saddle that DFT converged on the lowest route that was found between two states, and was followed down on both sides. A route may begin at any site on the face whose depth is less than −0.8 Å, since moves along the face are taken to be easier. A lower state or route may exist, and a hop this near the face needn't have the bulk's barrier.", "known_errors": ["Our check against measurements, mostly quoted ones, had only lone atoms in pure metals, with no halogen and only two on a lattice site. It added the interstitials' zero-point energies. For the deepest H's energy against the enthalpy of solution in the bulk, in 14 cases (H), rev-vdW-DF2 was off by a mean 0.11 eV (24% of their mean size), and by 21% in the changes between them, which met our mark. The first figure is 42% in RPBE, 52% in BEEF-vdW and 23% in r²SCAN+rVV10. For the face's state against the deepest, beside the enthalpy of segregation, in 15 cases (C, S, Si and H), rev-vdW-DF2 was off by a mean 0.29 eV (23% of their mean size), and by 56% in the changes between them, which missed our mark. The first figure is 25% in RPBE, 25% in BEEF-vdW and 30% in r²SCAN+rVV10. Those on a lattice site were off by 0.70 eV (50%) and 0.75 eV (79%), against measurements that we had marked beforehand as weak.", "For the barriers against measured ones, most of which are of diffusion in the bulk and were set beside the inner hop's, in 15 cases (C, H, N and O), rev-vdW-DF2 was off by a mean 0.24 eV (18% of their mean size), and by 34% in the changes between them, which missed our mark. The first figure is 17% in RPBE, 19% in BEEF-vdW and 19% in r²SCAN+rVV10.", "In random samples, the differences between a case's states and tops moved by a mean 0.01 eV (1% of their mean size) and at most 0.10 eV, in 174 cases, with two more k-points each way in rev-vdW-DF2. Lone atoms' formation energies then moved by a mean 0.01 eV (1% of their mean size) and at most 0.14 eV, in 171 cases. The Bader charges' grid wasn't tested.", "Our DFT code, a second code with its own datasets, differed on the energies between states and tops by a mean 0.02 eV (1% of their mean size) and at most 0.14 eV, in 122 cases, and in r²SCAN+rVV10 by a mean 0.02 eV (1% of their mean size) and at most 0.15 eV, in 122 cases. It didn't repeat the formation energies.", "On lattice sites, a larger slab moved those differences in rev-vdW-DF2 by a mean 0.11 eV (13% of their mean size) and at most 0.53 eV, in 18 cases, and the formation energies by a mean 0.09 eV (5% of their mean size) and at most 0.59 eV, in 20 cases.", "Between the atoms, a larger slab moved those differences in rev-vdW-DF2 by a mean 0.08 eV (4% of their mean size) and at most 0.37 eV, in 9 cases, and the formation energies by a mean 0.05 eV (4% of their mean size) and at most 0.20 eV, in 9 cases.", "With three times the starts, on the same potential, 1 of 119 states and 1 of 15 tops were new or over 0.05 eV lower."], "states": {"on the face": {"formation_energy_eV": {"from": "½ H2, in the gas", "rev-vdW-DF2": -0.2, "RPBE": -0.07, "BEEF-vdW": -0.01, "r²SCAN+rVV10": -0.35, "range": "0.34 eV, 216% of their mean size", "signs": "too near zero to tell"}, "in_rev-vdW-DF2": {"depth_Å": -1.22, "height_over_the_clean_face's_outermost_atoms_Å": 0.99, "nearest_neighbours_Å": {"Cu": [1.74, 1.74, 1.75]}, "bader_charge_e": -0.25, "largest_move_of_a_film_atom_Å": 0.05, "strain_energy_of_the_film_without_its_guests_on_the_structures_mesh_eV": 0.02, "wavenumbers_cm-1": "792 808 1033", "it_and_its_neighbours_Å": "H 0.00 0.00 0.99; Cu 0.00 -1.47 0.05; Cu 1.27 0.74 0.05; Cu -1.28 0.74 0.05"}}, "shallow": {"formation_energy_eV": {"from": "½ H2, in the gas", "rev-vdW-DF2": 0.5, "RPBE": 0.6, "BEEF-vdW": 0.68, "r²SCAN+rVV10": 0.43, "range": "0.25 eV, 45% of their mean size", "signs": "agree"}, "energy_over_that_on_the_face_eV": {"rev-vdW-DF2": 0.7, "RPBE": 0.67, "BEEF-vdW": 0.69, "r²SCAN+rVV10": 0.78, "range": "0.11 eV, 15% of their mean size", "signs": "agree"}, "in_rev-vdW-DF2": {"depth_Å": 0.57, "height_over_the_clean_face's_outermost_atoms_Å": -0.83, "nearest_neighbours_Å": {"Cu": [1.76, 1.76, 1.76, 1.95, 1.95, 1.95]}, "bader_charge_e": -0.22, "largest_move_of_a_film_atom_Å": 0.08, "strain_energy_of_the_film_without_its_guests_on_the_structures_mesh_eV": 0.09, "wavenumbers_cm-1": "514 804 807", "it_and_its_neighbours_Å": "H 0.00 0.00 -0.83; Cu 1.33 0.77 0.05; Cu 0.00 -1.53 0.04; Cu -1.33 0.77 0.05; Cu -1.30 -0.75 -2.08; Cu 1.30 -0.75 -2.08; Cu 0.00 1.50 -2.08"}}, "deep": {"formation_energy_eV": {"from": "½ H2, in the gas", "rev-vdW-DF2": 0.5, "RPBE": 0.6, "BEEF-vdW": 0.67, "r²SCAN+rVV10": 0.45, "range": "0.22 eV, 40% of their mean size", "signs": "agree"}, "energy_over_that_on_the_face_eV": {"rev-vdW-DF2": 0.71, "RPBE": 0.67, "BEEF-vdW": 0.68, "r²SCAN+rVV10": 0.8, "range": "0.13 eV, 18% of their mean size", "signs": "agree"}, "in_rev-vdW-DF2": {"depth_Å": 3.02, "height_over_the_clean_face's_outermost_atoms_Å": -3.1, "nearest_neighbours_Å": {"Cu": [1.84, 1.84, 1.84, 1.86, 1.86, 1.86]}, "bader_charge_e": -0.22, "largest_move_of_a_film_atom_Å": 0.06, "strain_energy_of_the_film_without_its_guests_on_the_structures_mesh_eV": 0.07, "wavenumbers_cm-1": "672 680 698", "it_and_its_neighbours_Å": "H 0.00 0.00 -3.10; Cu 0.00 1.51 -4.16; Cu 1.31 -0.75 -4.16; Cu -1.31 -0.75 -4.16; Cu 1.31 0.75 -2.01; Cu -1.31 0.75 -2.01; Cu 0.00 -1.51 -2.01"}}}, "barriers": {"rates": "By transition-state theory for one atom, at kT/h over the highest in free energy of the top and the two states, with no tunnelling or count of equivalent paths. Only that atom vibrates, harmonically and as in rev-vdW-DF2, with modes under 50 cm⁻¹ raised to that. At a top it has the two modes across its own motion.", "°C": [200, 300, 400], "from the face to the shallow state": {"route": "PET-MAD had only a detour, so DFT searched from the straight line between the buried state and a near site on the face.", "inward": {"barrier_eV": {"rev-vdW-DF2": 0.75, "RPBE": 0.7, "BEEF-vdW": 0.72, "r²SCAN+rVV10": 0.83, "range": "0.13 eV, 17% of their mean size"}, "rev-vdW-DF2_zero_point_change_to_the_top_eV": 0.0, "rev-vdW-DF2_prefactor_at_300_°C_per_s": "9.0e+12", "log10_rate_constant_per_s": {"rev-vdW-DF2": [5.0, 6.4, 7.4], "RPBE": [5.5, 6.8, 7.8], "BEEF-vdW": [5.3, 6.7, 7.7], "r²SCAN+rVV10": [4.1, 5.7, 6.8], "range": [1.4, 1.1, 1.0]}}, "outward": {"barrier_eV": {"rev-vdW-DF2": 0.04, "RPBE": 0.03, "BEEF-vdW": 0.02, "r²SCAN+rVV10": 0.05, "range": "0.03 eV, of values near zero"}, "rev-vdW-DF2_zero_point_change_to_the_top_eV": 0.03, "rev-vdW-DF2_prefactor_at_300_°C_per_s": "7.1e+12", "log10_rate_constant_per_s": {"rev-vdW-DF2": [12.1, 12.2, 12.3], "RPBE": [12.2, 12.4, 12.4], "BEEF-vdW": [12.3, 12.4, 12.5], "r²SCAN+rVV10": [12.0, 12.2, 12.3], "range": [0.3, 0.2, 0.2]}}, "top_in_rev-vdW-DF2": {"depth_Å": 0.1, "height_over_the_clean_face's_outermost_atoms_Å": -0.38, "nearest_neighbours_Å": {"Cu": [1.64, 1.64, 1.64]}, "bader_charge_e": -0.24, "largest_move_of_a_film_atom_Å": 0.12, "strain_energy_of_the_film_without_its_guests_on_the_structures_mesh_eV": 0.16, "wavenumbers_cm-1": "1279 1284", "it_and_its_neighbours_Å": "H 0.00 0.00 -0.38; Cu 0.00 -1.58 0.05; Cu 1.37 0.79 0.05; Cu -1.37 0.79 0.05"}, "minima_on_its_two_sides_in_rev-vdW-DF2": {"outer": {"is": "on the face", "depth_Å": -1.21, "eV_against_the_top_on_the_structures_mesh": -0.71}, "inner": {"is": "shallow", "depth_Å": 0.56, "eV_against_the_top_on_the_structures_mesh": -0.03}}}, "from the shallow state to the deep state": {"route": "PET-MAD's route has 2 saddles, of which DFT tried the highest 2. DFT tried the tops of 2 routes.", "inward": {"barrier_eV": {"rev-vdW-DF2": 0.34, "RPBE": 0.33, "BEEF-vdW": 0.3, "r²SCAN+rVV10": 0.4, "range": "0.10 eV, 29% of their mean size"}, "rev-vdW-DF2_zero_point_change_to_the_top_eV": 0.04, "rev-vdW-DF2_prefactor_at_300_°C_per_s": "6.9e+12", "log10_rate_constant_per_s": {"rev-vdW-DF2": [8.7, 9.4, 9.9], "RPBE": [8.9, 9.6, 10.1], "BEEF-vdW": [9.1, 9.8, 10.2], "r²SCAN+rVV10": [8.1, 9.0, 9.5], "range": [1.0, 0.8, 0.7]}}, "outward": {"barrier_eV": {"rev-vdW-DF2": 0.34, "RPBE": 0.33, "BEEF-vdW": 0.31, "r²SCAN+rVV10": 0.38, "range": "0.07 eV, 21% of their mean size"}, "rev-vdW-DF2_zero_point_change_to_the_top_eV": 0.05, "rev-vdW-DF2_prefactor_at_300_°C_per_s": "7.0e+12", "log10_rate_constant_per_s": {"rev-vdW-DF2": [8.7, 9.4, 9.9], "RPBE": [8.8, 9.5, 10.0], "BEEF-vdW": [9.0, 9.7, 10.1], "r²SCAN+rVV10": [8.2, 9.1, 9.6], "range": [0.8, 0.6, 0.5]}}, "top_in_rev-vdW-DF2": {"depth_Å": 2.59, "height_over_the_clean_face's_outermost_atoms_Å": -2.77, "nearest_neighbours_Å": {"Cu": [1.62, 1.62, 1.62]}, "bader_charge_e": -0.22, "largest_move_of_a_film_atom_Å": 0.17, "strain_energy_of_the_film_without_its_guests_on_the_structures_mesh_eV": 0.22, "wavenumbers_cm-1": "1384 1448", "it_and_its_neighbours_Å": "H 0.00 0.00 -2.77; Cu -0.86 -1.10 -1.95; Cu 0.52 1.29 -1.95; Cu 0.56 -0.32 -4.26"}, "minima_on_its_two_sides_in_rev-vdW-DF2": {"outer": {"is": "deep", "depth_Å": 2.34, "eV_against_the_top_on_the_structures_mesh": -0.14}, "inner": {"is": "deep", "depth_Å": 3.02, "eV_against_the_top_on_the_structures_mesh": -0.33}}}}, "run_times": ["rev-vdW-DF2 single points on a crystal at several volumes in VASP (1 atoms): 406 s on 16 vCPUs (AMD EPYC).", "RPBE single points on a crystal at several volumes in VASP (1 atoms): 24 s on 16 vCPUs (AMD EPYC).", "BEEF-vdW single points on a crystal at several volumes in VASP (1 atoms): 333 s on 16 vCPUs (AMD EPYC).", "r²SCAN+rVV10 single points on a crystal at several volumes in VASP (1 atoms): 81 s on 16 vCPUs (AMD EPYC).", "a search with the learned potential PET-MAD, 5 runs (54 to 55 atoms): 3 to 928 s each on 16 vCPUs (AMD EPYC, Intel Xeon).", "rev-vdW-DF2 relaxation of a slab in VASP, with the learned potential PET-MAD choosing the steps, 10 runs (54 to 55 atoms): 520 to 1,316 s each on 16 vCPUs (AMD EPYC).", "rev-vdW-DF2 single point on a slab in VASP, with Bader's charges by critic2, 7 runs (54 to 55 atoms): 702 to 1,374 s each on 16 vCPUs (AMD EPYC, Intel Xeon).", "RPBE, BEEF-vdW and r²SCAN+rVV10 single points on a slab in VASP, 6 runs (54 to 55 atoms): 4,443 to 7,489 s each on 16 vCPUs (AMD EPYC, Intel Xeon).", "rev-vdW-DF2 test for spin in VASP (54 atoms): 940 s on 16 vCPUs (AMD EPYC).", "rev-vdW-DF2 test for spin, force constants of a guest, and single point without it in VASP, 6 runs (55 atoms): 1,721 to 2,153 s each on 16 vCPUs (AMD EPYC, Intel Xeon).", "rev-vdW-DF2 search for a saddle in VASP, with the learned potential PET-MAD choosing the steps, 5 runs (55 atoms): 913 to 1,315 s each on 16 vCPUs (AMD EPYC, Intel Xeon).", "rev-vdW-DF2 relaxations from a saddle's two sides in VASP, with the learned potential PET-MAD choosing the steps, 2 runs (55 atoms): 1,426 to 3,055 s each on 16 vCPUs (AMD EPYC, Intel Xeon).", "rev-vdW-DF2 band between two minima in VASP, with the learned potential PET-MAD choosing the steps (55 atoms): 3,660 s on 32 vCPUs (Intel Xeon).", "rev-vdW-DF2 relaxation of a molecule, and its single points in four functionals, in VASP (2 atoms): 132 s on 16 vCPUs (AMD EPYC)."]}